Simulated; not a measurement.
{"formula": "CaY3Fe", "space_group": "Pm-3m", "property": "magnetic ordering temperature, exchange couplings and magnons", "method": {"name": "r²SCAN linear response, with a classical Monte Carlo", "program": "The DFT code and UppASD 6.0.2"}, "notes": ["The spins are turned slightly, with all the electrons free to relax, and the energy is mapped on E = −Σ J e·e over pairs of unit vectors, so a positive J favours parallel spins.", "The Curie–Weiss temperature is much rougher than an ordering temperature, and can have the wrong sign where couplings compete.", "A coupling's neighbours are the number of such pairs that an atom of its first site has, on average.", "The remaining notes are on the crystal's structure and ground state.", "r²SCAN puts the magnetic metals Cr, Fe and Co too low in energy beside many of their compounds, so one that has been made can seem unstable, most of all where that element is among its competing phases.", "r²SCAN can give a metal moments that are too large, or that the real one lacks, and can choose the wrong order."], "caution": "Some of these results are doubtful; see the notes after them.", "structure": {"cell": {"a": 5.403}, "sites": [["Ca", "1a", 0, 0, 0], ["Y", "3c", 0, 0.5, 0.5], ["Fe", "1b", 0.5, 0.5, 0.5]], "relaxed_in": "r²SCAN", "starting_structure": "a calculated one from the Alexandria database"}, "values": {"curie_temperature_K": 244, "mean_field_temperature_K": 313, "curie_weiss_temperature_K": 313, "model_keeps_the_order": true, "magnon_bandwidth_meV": 171, "mean_spins_by_hirshfeld_partitioning_μB": {"Fe": 1.33}, "chief_couplings": [{"pair": "Fe–Fe", "distance_Å": 5.4, "neighbours": 6, "J_meV": 6.82}, {"pair": "Fe–Fe", "distance_Å": 7.64, "neighbours": 12, "J_meV": 4.07}, {"pair": "Fe–Fe", "distance_Å": 9.36, "neighbours": 8, "J_meV": 1.99}, {"pair": "Fe–Fe", "distance_Å": 10.81, "neighbours": 6, "J_meV": -2.51}, {"pair": "Fe–Fe", "distance_Å": 13.23, "neighbours": 24, "J_meV": -0.79}, {"pair": "Fe–Fe", "distance_Å": 15.28, "neighbours": 12, "J_meV": 0.95}]}, "ground_state": {"method": "r²SCAN", "program": "dft", "energy_above_hull_meV_per_atom": 169, "magnetic_order": "ferrimagnetic"}, "notes_on_the_results": {"notes": ["In this calculation it is a metal. The moments on Ca (0.12 μB) and Y (0.41 μB) count as induced, and not as spins. Induced moments are by Hirshfeld's partitioning. The spins of Fe are given the atoms' own moments, by Hirshfeld's partitioning, since the DFT code's figure for the moment that turns with each is much smaller, or of the other sign. The magnons depend on that choice, and are rough.", "All of one atom's couplings add up to: Fe +81.0 meV. The model fades them out between 12 and 24 Å, and each sum is of the faded ones, though the chief couplings are given whole.", "In the model this order is stable against every small turn, so no spiral, canting or other order lies lower.", "Couplings that oppose this order cancel 33% of those that favour it. The Monte Carlo's figure is sensitive to errors in that share.", "The magnons are from linear spin-wave theory without anisotropy, and the stiffness D of ħω = Dq² is 33800 meV Å². That is an exchange stiffness A of 2.4 pJ/m. The stiffness is for the crystal's own net moment, which is 0.02 times the sum of the model's spins. With the two so far apart, neither stiffness is given as a value. The higher magnons would be broadened by the electrons' spin flips.", "The response is on a k-mesh of 729 points, with a smearing of 0.1 eV.", "A metal's distant couplings converge slowly. In our test on 142 metals of up to 16 atoms, by the force theorem, a k-mesh 1.5 times as fine, with the couplings faded out by 36 Å, changed the mean-field temperature by a median 1%. It changed those stiffnesses and magnon speeds that we would give as values by a median 3%, and one in ten by over 14%, and it reversed the order's stability against small turns in 9 of the metals."]}, "run_times": {"this_property": ["r²SCAN single point (5 atoms, 5×5×5 k-mesh, spin-polarised, light settings): 8 s on 4 vCPUs (Intel Xeon).", "r²SCAN single point with exchange couplings (5 atoms, 9×9×9 k-mesh, spin-polarised): 3.6 min on 8 vCPUs (Intel Xeon).", "UppASD, classical Heisenberg Monte Carlo temperature scan with the model's ground state and spin waves (1 spin and 182 couplings per cell, supercells of some thousands of spins): 4.1 min on 2 vCPUs (AMD EPYC).", "Together these used 38 vCPU-minutes."]}}